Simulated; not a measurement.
{"formula": "K(H3PO4)(H2PO4)", "space_group": "P2_1/c", "property": "phonon spectrum", "method": {"name": "harmonic phonons by finite displacements in r²SCAN", "program": "The DFT code for the forces and phonopy 4.13 for the interpolation, with our own scripts for the force constants and sums", "known_error": "In our tests of r²SCAN on insulators without moments, the highest optical frequency at Γ, without any longitudinal shift, was typically 1.3% from the measured one (91 crystals) and the entropy at 298 K 1.2% (62), with nine in ten within about 6 and 4%, but one soft polar mode was 30% too low."}, "notes": ["The force constants are from frozen waves at 8 distinct wavevectors, on a superlattice that is at least 15 Å across.", "The LO–TO splitting is from Born charges and ε∞ found by perturbation theory with r²SCAN.", "The optical frequencies at Γ are without the shift of the longitudinal modes.", "The sums over the modes are given whether or not the crystal survives to each temperature, and leave out anharmonicity and thermal expansion.", "An instability between the calculated wavevectors could be missed, as could a weak one to a uniform strain.", "The Debye temperature is that of a Debye spectrum with the same mean frequency, and can lie far from the usual one, which rests on the sound waves.", "The dispersion's lines are in the reciprocal axes of the conventional cell, and run from Γ up to the wave that doubles the primitive cell. A point with * is interpolated, which is least sure for the lowest branches, and can make a real mode imaginary. At ζ = 0 the longitudinal modes have their shift for that direction. Only the lowest and the highest modes are listed, and … stands for the rest.", "Wavevectors q are in the reciprocal axes of the conventional cell.", "The remaining notes are on the crystal's structure and ground state.", "The gap in r²SCAN is typically 20 to 30% too narrow, by our tests."], "values": {"has_imaginary_modes": false, "highest_frequency_cm-1": 3187, "optical_frequencies_at_gamma_cm-1": [35, 42, 45, 52, 52, 58, 59, 60, 62, 64, 65, 70, 70, 71, 73, 77, 79, 85, 86, 88, 89, 93, 97, 98, 99, 102, 102, 111, 115, 117, 118, 122, 127, 130, 132, 136, 152, 153, 158, 162, 163, 163, 165, 192, 194, 198, 206, 211, 215, 232, 236, 267, 268, 272, 273, 274, 277, 349, 350, 352, 358, 377, 378, 384, 385, 390, 392, 397, 400, 414, 419, 422, 427, 460, 466, 466, 478, 492, 498, 500, 500, 502, 507, 509, 510, 517, 519, 520, 521, 528, 534, 540, 544, 572, 572, 574, 580, 775, 781, 801, 808, 834, 836, 840, 841, 868, 871, 873, 876, 880, 883, 886, 889, 897, 901, 902, 908, 912, 912, 924, 930, 962, 966, 969, 990, 999, 1002, 1002, 1008, 1013, 1013, 1015, 1027, 1031, 1065, 1068, 1072, 1103, 1107, 1110, 1115, 1140, 1145, 1149, 1162, 1187, 1188, 1189, 1197, 1213, 1219, 1225, 1228, 1233, 1235, 1237, 1240, 1244, 1246, 1294, 1295, 1296, 1296, 1306, 1311, 1330, 1332, 1333, 1339, 1800, 1813, 1829, 1843, 2647, 2669, 2672, 2679, 2778, 2779, 2872, 2873, 2889, 2901, 2992, 3016, 3138, 3146, 3147, 3151], "highest_longitudinal_frequency_at_gamma_cm-1": 3187, "frequencies_at_zone_boundary_cm-1": {"q = (0, 1/2, 0)": [27, 27, 31, 31, 46, 46, 49, 49, 57, 57, 61, 61, 69, 69, 71, 71, 74, 74, 76, 76, 85, 85, 90, 90, 92, 92, 96, 96, 103, 103, 116, 116, 124, 124, 127, 127, 132, 132, 136, 136, 153, 153, 159, 159, 165, 165, 194, 194, 211, 211, 212, 212, 237, 237, 269, 269, 271, 271, 277, 277, 350, 350, 354, 354, 380, 380, 386, 386, 394, 394, 399, 399, 418, 418, 421, 421, 462, 462, 475, 475, 497, 497, 500, 500, 504, 504, 515, 515, 519, 519, 520, 520, 531, 531, 544, 544, 573, 573, 580, 580, 778, 778, 807, 807, 837, 837, 839, 839, 869, 869, 877, 877, 879, 879, 889, 889, 898, 898, 909, 909, 911, 911, 927, 927, 966, 966, 982, 982, 1002, 1002, 1007, 1007, 1015, 1015, 1031, 1031, 1046, 1046, 1087, 1087, 1102, 1102, 1117, 1117, 1142, 1142, 1157, 1157, 1187, 1187, 1193, 1193, 1217, 1217, 1230, 1230, 1235, 1235, 1239, 1239, 1245, 1245, 1295, 1295, 1302, 1302, 1308, 1308, 1331, 1331, 1337, 1337, 1806, 1806, 1842, 1842, 2669, 2669, 2688, 2688, 2778, 2778, 2880, 2880, 2901, 2901, 3003, 3003, 3141, 3141, 3150, 3150], "q = (0, 0, 1/2)": [29, 29, 36, 36, 44, 44, 54, 54, 60, 60, 63, 63, 66, 66, 70, 70, 79, 79, 82, 82, 87, 87, 89, 89, 96, 96, 98, 98, 106, 106, 112, 112, 120, 120, 124, 124, 143, 143, 153, 153, 158, 158, 163, 163, 188, 188, 189, 189, 202, 202, 205, 205, 220, 220, 249, 249, 268, 268, 279, 279, 349, 349, 355, 355, 378, 378, 384, 384, 395, 395, 396, 396, 418, 418, 426, 426, 464, 464, 467, 467, 498, 498, 502, 502, 504, 504, 518, 518, 519, 519, 524, 524, 529, 529, 545, 545, 572, 572, 579, 579, 778, 778, 807, 807, 835, 835, 842, 842, 869, 869, 875, 875, 880, 880, 889, 889, 897, 897, 904, 904, 914, 914, 928, 928, 969, 969, 980, 980, 996, 996, 1007, 1007, 1010, 1010, 1025, 1025, 1053, 1053, 1087, 1087, 1096, 1096, 1110, 1110, 1146, 1146, 1160, 1160, 1188, 1188, 1201, 1201, 1218, 1218, 1229, 1229, 1234, 1234, 1238, 1238, 1245, 1245, 1294, 1294, 1296, 1296, 1308, 1308, 1335, 1335, 1339, 1339, 1812, 1812, 1841, 1841, 2651, 2651, 2682, 2682, 2777, 2777, 2881, 2881, 2955, 2955, 3014, 3014, 3144, 3144, 3147, 3147], "q = (1/2, 0, 0)": [30, 38, 40, 45, 48, 49, 51, 52, 55, 59, 63, 64, 66, 66, 69, 72, 75, 76, 80, 82, 83, 85, 88, 88, 89, 97, 101, 101, 101, 103, 107, 113, 117, 117, 123, 125, 127, 136, 145, 146, 152, 157, 163, 169, 170, 189, 193, 196, 203, 208, 218, 220, 223, 231, 245, 248, 264, 266, 270, 276, 349, 351, 357, 359, 382, 385, 388, 389, 393, 398, 401, 406, 409, 423, 424, 435, 465, 469, 471, 476, 489, 496, 496, 499, 502, 503, 505, 514, 517, 520, 523, 525, 530, 533, 540, 550, 573, 573, 575, 578, 777, 781, 802, 804, 831, 833, 838, 849, 872, 874, 876, 876, 882, 886, 890, 894, 894, 898, 901, 910, 914, 916, 924, 936, 963, 967, 969, 981, 1005, 1006, 1006, 1013, 1014, 1017, 1020, 1021, 1044, 1072, 1079, 1086, 1099, 1102, 1112, 1142, 1144, 1144, 1152, 1165, 1188, 1192, 1192, 1192, 1215, 1217, 1222, 1225, 1232, 1238, 1238, 1251, 1259, 1260, 1293, 1293, 1296, 1298, 1304, 1315, 1331, 1331, 1334, 1341, 1820, 1843, 1871, 1885, 2640, 2664, 2675, 2712, 2781, 2783, 2870, 2871, 2890, 2892, 2998, 3015, 3153, 3153, 3153, 3181], "q = (1/2, 0, 1/2)": [35, 35, 46, 46, 46, 46, 54, 54, 57, 57, 64, 64, 70, 70, 71, 71, 76, 76, 83, 83, 85, 85, 90, 90, 98, 98, 102, 102, 107, 107, 112, 112, 117, 117, 131, 131, 139, 139, 149, 149, 162, 162, 172, 172, 177, 177, 198, 198, 204, 204, 211, 211, 219, 219, 236, 236, 257, 257, 265, 265, 348, 348, 358, 358, 385, 385, 389, 389, 396, 396, 406, 406, 414, 414, 430, 430, 468, 468, 474, 474, 496, 496, 499, 499, 504, 504, 509, 509, 519, 519, 524, 524, 533, 533, 544, 544, 571, 571, 578, 578, 779, 779, 803, 803, 833, 833, 843, 843, 872, 872, 876, 876, 885, 885, 892, 892, 899, 899, 907, 907, 911, 911, 928, 928, 966, 966, 984, 984, 1004, 1004, 1006, 1006, 1013, 1013, 1020, 1020, 1063, 1063, 1087, 1087, 1096, 1096, 1123, 1123, 1145, 1145, 1168, 1168, 1189, 1189, 1192, 1192, 1218, 1218, 1228, 1228, 1236, 1236, 1239, 1239, 1256, 1256, 1293, 1293, 1296, 1296, 1310, 1310, 1333, 1333, 1338, 1338, 1826, 1826, 1907, 1907, 2659, 2659, 2666, 2666, 2780, 2780, 2868, 2868, 2953, 2953, 2972, 2972, 3150, 3150, 3171, 3171], "q = (0, 1/2, 1/2)": [38, 38, 40, 40, 47, 47, 48, 48, 60, 60, 62, 62, 66, 66, 74, 74, 77, 77, 85, 85, 85, 85, 88, 88, 96, 96, 100, 100, 105, 105, 116, 116, 120, 120, 130, 130, 138, 138, 144, 144, 156, 156, 162, 162, 185, 185, 194, 194, 201, 201, 208, 208, 223, 223, 244, 244, 268, 268, 282, 282, 351, 351, 352, 352, 379, 379, 385, 385, 396, 396, 397, 397, 419, 419, 422, 422, 464, 464, 468, 468, 496, 496, 504, 504, 506, 506, 512, 512, 523, 523, 525, 525, 533, 533, 544, 544, 572, 572, 578, 578, 778, 778, 806, 806, 837, 837, 839, 839, 870, 870, 875, 875, 880, 880, 888, 888, 898, 898, 904, 904, 914, 914, 928, 928, 974, 974, 976, 976, 998, 998, 1005, 1005, 1012, 1012, 1027, 1027, 1061, 1061, 1081, 1081, 1093, 1093, 1115, 1115, 1145, 1145, 1159, 1159, 1191, 1191, 1194, 1194, 1223, 1223, 1225, 1225, 1235, 1235, 1238, 1238, 1245, 1245, 1294, 1294, 1299, 1299, 1307, 1307, 1336, 1336, 1337, 1337, 1813, 1813, 1839, 1839, 2649, 2649, 2687, 2687, 2777, 2777, 2880, 2880, 2964, 2964, 2992, 2992, 3144, 3144, 3147, 3147], "q = (1/2, 1/2, 0)": [38, 38, 44, 44, 46, 46, 50, 50, 59, 59, 65, 65, 69, 69, 73, 73, 76, 76, 81, 81, 83, 83, 85, 85, 97, 97, 98, 98, 101, 101, 112, 112, 115, 115, 121, 121, 141, 141, 148, 148, 152, 152, 154, 154, 183, 183, 196, 196, 200, 200, 221, 221, 228, 228, 247, 247, 269, 269, 271, 271, 353, 353, 354, 354, 384, 384, 389, 389, 393, 393, 403, 403, 423, 423, 424, 424, 468, 468, 472, 472, 494, 494, 498, 498, 503, 503, 510, 510, 519, 519, 522, 522, 530, 530, 544, 544, 573, 573, 577, 577, 779, 779, 803, 803, 831, 831, 844, 844, 870, 870, 878, 878, 885, 885, 892, 892, 895, 895, 906, 906, 912, 912, 932, 932, 966, 966, 974, 974, 1002, 1002, 1013, 1013, 1017, 1017, 1020, 1020, 1054, 1054, 1091, 1091, 1099, 1099, 1120, 1120, 1146, 1146, 1160, 1160, 1189, 1189, 1192, 1192, 1217, 1217, 1224, 1224, 1234, 1234, 1247, 1247, 1256, 1256, 1293, 1293, 1300, 1300, 1308, 1308, 1331, 1331, 1338, 1338, 1844, 1844, 1858, 1858, 2648, 2648, 2700, 2700, 2782, 2782, 2870, 2870, 2891, 2891, 3006, 3006, 3151, 3151, 3166, 3166], "q = (1/2, 1/2, 1/2)": [39, 39, 45, 45, 50, 50, 52, 52, 58, 58, 67, 67, 69, 69, 72, 72, 77, 77, 80, 80, 88, 88, 89, 89, 99, 99, 102, 102, 108, 108, 112, 112, 118, 118, 134, 134, 138, 138, 144, 144, 162, 162, 170, 170, 182, 182, 188, 188, 203, 203, 213, 213, 222, 222, 233, 233, 262, 262, 265, 265, 351, 351, 355, 355, 384, 384, 390, 390, 395, 395, 405, 405, 420, 420, 425, 425, 468, 468, 471, 471, 495, 495, 501, 501, 507, 507, 507, 507, 521, 521, 528, 528, 529, 529, 544, 544, 572, 572, 577, 577, 779, 779, 802, 802, 834, 834, 842, 842, 871, 871, 876, 876, 886, 886, 891, 891, 899, 899, 906, 906, 912, 912, 928, 928, 970, 970, 978, 978, 1004, 1004, 1004, 1004, 1015, 1015, 1019, 1019, 1062, 1062, 1085, 1085, 1105, 1105, 1119, 1119, 1143, 1143, 1167, 1167, 1190, 1190, 1191, 1191, 1222, 1222, 1223, 1223, 1236, 1236, 1243, 1243, 1252, 1252, 1293, 1293, 1299, 1299, 1309, 1309, 1333, 1333, 1338, 1338, 1835, 1835, 1887, 1887, 2663, 2663, 2664, 2664, 2781, 2781, 2868, 2868, 2961, 2961, 2962, 2962, 3153, 3153, 3165, 3165]}, "dispersion_cm-1": {"(ζ, 0, 0)": {"ζ = 0": [0, 0, 0, 35, 42, 45, 52, 52, 59, 60, 62, 62, 64, 65, 70, 71, 71, "…", 3016, 3138, 3147, 3151, 3184], "ζ = 1/4*": [20, 23, 33, 43, 46, 48, 50, 53, 56, 56, 63, 63, 65, 67, 70, "…", 3017, 3146, 3149, 3153, 3183], "ζ = 1/2": [30, 38, 40, 45, 48, 49, 51, 52, 55, 59, 63, 64, 66, 66, 69, "…", 3015, 3153, 3153, 3153, 3181]}, "(0, ζ, 0)": {"ζ = 0": [0, 0, 0, 35, 42, 46, 52, 52, 58, 59, 60, 62, 64, 65, 70, 70, 71, "…", 3016, 3138, 3146, 3147, 3151], "ζ = 1/4*": [15, 17, 25, 37, 42, 43, 53, 53, 55, 58, 61, 62, 66, 66, 69, "…", 3012, 3139, 3144, 3149, 3151], "ζ = 1/2": [27, 27, 31, 31, 46, 46, 49, 49, 57, 57, 61, 61, 69, 69, 71, 71, 74, 74, 76, 76, 85, 85, 90, 90, 92, 92, 96, 96, 103, 103, "…", 2880, 2880, 2901, 2901, 3003, 3003, 3141, 3141, 3150, 3150]}, "(0, 0, ζ)": {"ζ = 0": [0, 0, 0, 35, 42, 45, 52, 52, 58, 59, 60, 62, 64, 68, 70, 70, 71, "…", 3022, 3138, 3147, 3147, 3151], "ζ = 1/4*": [16, 18, 35, 40, 41, 43, 51, 55, 58, 59, 62, 62, 66, 68, 68, "…", 3018, 3139, 3146, 3147, 3149], "ζ = 1/2": [29, 29, 36, 36, 44, 44, 54, 54, 60, 60, 63, 63, 66, 66, 70, 70, 79, 79, 82, 82, 87, 87, 89, 89, 96, 96, 98, 98, 106, 106, "…", 2881, 2881, 2955, 2955, 3014, 3014, 3144, 3144, 3147, 3147]}}, "density_of_states": {"bin_width_cm-1": 200, "percent_of_modes": [25, 12, 15, 1, 14, 12, 10, 0, 0, 2, 0, 0, 0, 3, 3, 3]}, "mean_frequency_cm-1": 815, "mean_frequency_by_element_cm-1": {"K": 109, "H": 1541, "P": 624, "O": 498}, "debye_temperature_of_the_mean_frequency_K": 1564, "widest_gap_cm-1": 672, "branch_groups": [{"branches": 60, "range_cm-1": [0, 282], "kinetic_energy_percent": {"O": 65, "K": 20, "P": 13}}, {"branches": 4, "range_cm-1": [346, 363], "kinetic_energy_percent": {"O": 93}}, {"branches": 12, "range_cm-1": [377, 435], "kinetic_energy_percent": {"O": 89}}, {"branches": 20, "range_cm-1": [460, 550], "kinetic_energy_percent": {"O": 74, "P": 21}}, {"branches": 4, "range_cm-1": [571, 583], "kinetic_energy_percent": {"O": 77, "P": 17}}, {"branches": 2, "range_cm-1": [775, 781], "kinetic_energy_percent": {"H": 96}}, {"branches": 2, "range_cm-1": [801, 814], "kinetic_energy_percent": {"H": 93}}, {"branches": 4, "range_cm-1": [831, 849], "kinetic_energy_percent": {"H": 90}}, {"branches": 16, "range_cm-1": [868, 936], "kinetic_energy_percent": {"H": 48, "O": 48}}, {"branches": 4, "range_cm-1": [962, 990], "kinetic_energy_percent": {"O": 57, "P": 39}}, {"branches": 20, "range_cm-1": [996, 1170], "kinetic_energy_percent": {"O": 55, "P": 35}}, {"branches": 4, "range_cm-1": [1187, 1206], "kinetic_energy_percent": {"H": 86, "O": 11}}, {"branches": 10, "range_cm-1": [1213, 1262], "kinetic_energy_percent": {"H": 86}}, {"branches": 6, "range_cm-1": [1293, 1316], "kinetic_energy_percent": {"H": 91}}, {"branches": 4, "range_cm-1": [1330, 1341], "kinetic_energy_percent": {"H": 91}}, {"branches": 4, "range_cm-1": [1800, 1968], "kinetic_energy_percent": {"H": 85, "O": 11}}, {"branches": 4, "range_cm-1": [2640, 2717], "kinetic_energy_percent": {"H": 92}}, {"branches": 2, "range_cm-1": [2777, 2783], "kinetic_energy_percent": {"H": 92}}, {"branches": 6, "range_cm-1": [2868, 3023], "kinetic_energy_percent": {"H": 93}}, {"branches": 4, "range_cm-1": [3138, 3187], "kinetic_energy_percent": {"H": 94}}], "zero_point_energy_meV_per_atom": 151.6, "vibrational_free_energy_meV_per_atom": {"50 K": 151, "100 K": 149, "200 K": 141, "298 K": 127, "600 K": 61, "1000 K": -70}, "vibrational_entropy_J_per_K_mol_atoms": {"50 K": 2.2, "100 K": 5.6, "200 K": 11.0, "298 K": 15.4, "600 K": 26.2, "1000 K": 36.4}, "isochoric_heat_capacity_J_per_K_mol_atoms": {"50 K": 3.5, "100 K": 6.2, "200 K": 9.7, "298 K": 12.6, "600 K": 18.2, "1000 K": 21.4}, "isochoric_specific_heat_at_298_K_J_per_g_K": 0.861, "mean_on_site_force_constant_N_per_m": {"K": 34, "H": 183, "P": 1066, "O": 421}, "rms_displacement_along_one_axis_at_298_K_Å": {"K": 0.173, "H": 0.197, "P": 0.145, "O": 0.181}, "rms_displacement_along_one_axis_at_0_K_Å": {"K": 0.069, "H": 0.13, "P": 0.053, "O": 0.075}, "rms_displacement_by_axis_at_298_K_Å": {"K": {"a": 0.183, "b": 0.17, "c": 0.174}, "H": {"a": 0.197, "b": 0.202, "c": 0.193}, "P": {"a": 0.137, "b": 0.156, "c": 0.135}, "O": {"a": 0.174, "b": 0.194, "c": 0.166}}}, "structure": {"cell": {"a": 7.86, "b": 10.654, "c": 9.596, "beta": 114.74}, "sites": [["K", "4e", 0.2141, 0.1262, 0.1349], ["H", "4e", 0.0215, 0.708, 0.6773], ["H", "4e", 0.1247, 0.0301, 0.4504], ["H", "4e", 0.3036, 0.581, 0.3688], ["H", "4e", 0.4379, 0.077, 0.694], ["H", "4e", 0.4307, 0.7444, 0.0194], ["P", "4e", 0.1171, 0.068, 0.7285], ["P", "4e", 0.3475, 0.7221, 0.711], ["O", "4e", 0.0727, 0.4953, 0.8386], ["O", "4e", 0.0842, 0.1999, 0.7788], ["O", "4e", 0.1408, 0.7113, 0.6093], ["O", "4e", 0.2079, 0.0764, 0.6184], ["O", "4e", 0.243, 0.4996, 0.3816], ["O", "4e", 0.4008, 0.7023, 0.3575], ["O", "4e", 0.4233, 0.5835, 0.7513], ["O", "4e", 0.4571, 0.7137, 0.1257]], "relaxed_in": "r²SCAN", "starting_structure": "a calculated one from the Materials Project"}, "ground_state": {"method": "r²SCAN", "program": "dft", "energy_above_hull_meV_per_atom": 0, "magnetic_order": "none"}, "notes_on_the_results": {"notes": ["The zone's boundary is listed only where a wave doubles the cell. The softest mode there has 62% of its kinetic energy on O, 26% on P and 10% on K, and moves the atoms mostly along c."]}, "run_times": {"this_property": ["r²SCAN single point, 435 runs: from 17 s (64 atoms, 32 k-points) to 2.0 min (128 atoms, 16 k-points) on 16 vCPUs, summing to 4.3 h.", "r²SCAN DFPT permittivity and Born charges with their ground state (64 atoms, 20 k-points, further k-points of its own for the field's response): 27 s on 16 vCPUs (AMD EPYC).", "phonopy, phonon spectrum and thermal properties from given force constants (64 atoms): 68 s on 4 vCPUs (Intel Xeon).", "phonopy, phonon density of states from given force constants (64 atoms): 6 s on 4 vCPUs (Intel Xeon).", "phonopy, phonon dispersion from given force constants (64 atoms): 4 s on 4 vCPUs (Intel Xeon).", "Together these used 69 vCPU-hours."]}}